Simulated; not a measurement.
{"formula": "WB2", "space_group": "P6_3/mmc", "property": "the elastic constants, and the bulk, shear and Young's moduli, in a hybrid", "method": {"name": "small strains in a hybrid, starting from the crystal as relaxed in r²SCAN0", "program": "dft", "run_in": "r²SCAN0", "as_run": ["The DFT code strained the relaxed crystal in r²SCAN0. Its stresses are corrected for a coarse k-mesh by runs of r²SCAN. r²SCAN has next to no gap there, so that correction is rough. With unscreened exchange a metal's shear constants may be further off."], "in_general": "The crystal is strained slightly along each independent direction, in the hybrid that relaxed it and its own magnetic order. Each cell's atoms are relaxed on a coarse k-mesh, and r²SCAN's change of stress on a fine one corrects for that, except in a magnetic or correlated insulator, or where a strain nearly closes r²SCAN's gap. The moduli are Hill's means at 0 K. The DFT code relaxes the crystal and each strained cell's atoms, and gives the stresses. Our own scripts combine them and fit the constants.", "caveats": ["Those differ slightly, which adds to the error of any difference between the runs, and can by itself fail a check.", "This compound was long called W₂B₅, but is now known to be W₂B₄."]}, "caution": "Some of these results are doubtful; see the notes after them.", "values": {"bulk_modulus_in_GPa": 358, "shear_modulus_in_GPa": 274, "Young's_modulus_in_GPa": 654}, "structure": {"cell": {"a": 3.004, "c": 13.818}, "sites": [["W", "4f", "1/3", "2/3", 0.6365], ["B", "2b", 0, 0, 0.25], ["B", "2c", "1/3", "2/3", 0.25], ["B", "4f", "1/3", "2/3", 0.0242]], "relaxed_in": "r²SCAN0", "starting_structure": "a calculated one from the Materials Project"}, "notes_on_the_results": {"notes": ["The DFT code strained the relaxed crystal in r²SCAN0. Its stresses are corrected for a coarse k-mesh by runs of r²SCAN. r²SCAN has next to no gap there, so that correction is rough. With unscreened exchange a metal's shear constants may be further off.", "Elastic constants in GPa (atoms relaxed under strains of about 2%, x along a and y in the plane of a and b): C₁₁ = 686, C₁₂ = 148, C₁₃ = 185, C₃₃ = 839, C₄₄ = 268.", "A polycrystal, by Hill's mean: bulk modulus 358 GPa, shear modulus 274 GPa, Young's modulus 654 GPa, Poisson's ratio 0.20.", "With 162 k-points on the coarse mesh in place of 128, the bulk and shear moduli are 359 and 269 GPa, and single strains' stiffnesses move by up to 6%.", "Held at the hybrid's lattice and not its own, and with its atoms relaxed, r²SCAN gives a bulk modulus of 358 GPa and a shear modulus of 251 GPa."], "on_the_method": {"caveats": ["With 162 k-points on the coarse mesh in place of 128, the bulk and shear moduli are 359 and 269 GPa, and single strains' stiffnesses move by up to 6%."]}}, "run_times": {"this_calculation": ["r²SCAN relaxation in a fixed cell for the elastic constants, 5 runs (12 atoms, 1,805 k-points): from 14 s (4 steps) to 74 s (5 steps) on 16 vCPUs, summing to 2.9 min.", "r²SCAN0 relaxation in a fixed cell for the elastic constants, 4 runs (12 atoms, 128 k-points): from 56 s to 6.5 min (both of those: 5 steps) on 16 vCPUs, summing to 13 min.", "r²SCAN single point for the elastic constants, 8 runs (12 atoms): from 3 s (128 k-points) to 5 s (162 k-points) on 4 vCPUs (AMD EPYC), summing to 35 s.", "r²SCAN single point for the elastic constants, 2 runs (12 atoms, 1,805 k-points): 7 s each on 4 vCPUs (AMD EPYC).", "r²SCAN single point for the elastic constants, 2 runs (12 atoms, 1,805 k-points): 9 to 20 s each on 16 vCPUs.", "r²SCAN0 single point for the elastic constants, 4 runs (12 atoms, 162 k-points): 16 s to 1.8 min each on 16 vCPUs, summing to 3.1 min.", "Together these used 5.2 vCPU-hours."]}}